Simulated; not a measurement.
{"formula": "Ca2GeO4", "space_group": "I4/mmm", "property": "point defect", "of": {"defect": "Li on Ca's site"}, "method": {"name": "r²SCAN supercell at one k-point, searched from several starting structures in PBEsol, corrected for its size, and set against HSE06's band edges", "program": "VASP 6.6.1, with our DFT code for the band edges and the permittivity, and pydefect 0.10.1 for the correction", "known_error": "Twenty-four acceptors' levels were 0.26 eV from measured ones on average, and mostly too deep, and localised holes were up to 0.8 eV too deep; formation energies were 0.5 eV off for Schottky and Frenkel pairs, nearly all in halides, and a like calculation of neutral oxygen vacancies was 0.8 eV off."}, "notes": ["Charges from +1 to −1 were calculated, in a supercell of 63 atoms whose images lie 9.8 Å apart. There, at one mean-value k-point, away from Γ, VASP relaxed eleven defect structures with PBEsol, and then, with r²SCAN, the best at each charge that the defect held. A relaxation stops, often at its first step in the second functional, once it is predicted to gain under 4 meV more in the first or 8 meV in the second, and that gain is counted. One that runs out of steps may have up to 50 meV left. The size correction (after Kumagai and Oba) uses a static permittivity of 12 to 25 by axis.", "This Li has no valence electron left to give once the defect's charge is −1, so at +1 the further holes are on the host's atoms. Only the nearest neighbours are listed, so longer bonds may be left out. HSE06 often makes so wide a gap too narrow, by a few tenths of an eV or, in the widest, by over 2 eV, so levels may lie further from one edge or both than is given, and one just inside the true gap may be missed. The edges' error also passes into the formation energies of charged states, and of those with a shallow or localised carrier.", "The remaining notes are on the crystal's structure and ground state.", "A real form can lie above another if it is made at high pressure or temperature. DFT can also misrank two forms, as r²SCAN puts rutile above anatase, and hcp Co above bcc.", "The gap in r²SCAN is typically 20 to 30% too narrow, by our tests."], "caution": "Some of these results are doubtful; see the notes after them.", "structure": {"cell": {"a": 3.73, "c": 11.706}, "sites": [["Ca", "4e", 0, 0, 0.3543], ["Ge", "2a", 0, 0, 0], ["O", "4c", 0, 0.5, 0], ["O", "4e", 0, 0, 0.1614]], "relaxed_in": "r²SCAN", "starting_structure": "a calculated one from the Materials Project"}, "values": {"host_band_gap_eV": 5.08, "stable_charges": [1, 0, -1], "transition_levels": [{"charges": "+1/0", "above_valence_band_eV": null, "below_conduction_band_eV": null}, {"charges": "0/-1", "above_valence_band_eV": 1.05, "below_conduction_band_eV": 4.03, "kind": "hole localised at the defect"}], "formation_energy_with_fermi_level_at_valence_band_top_eV": {"+1": 2.01, "0": 2.02, "-1": 3.07}, "formation_energy_with_fermi_level_in_mid_gap_eV": 0.53, "growth_for_these_energies": {"favours_the_defect": "most", "chemical_potentials_from_elements_at_0_K_eV": {"Li": -2.77, "Ca": -5.34}, "in_equilibrium_with": ["the phases into which the crystal would decompose, in its place", "O₂ gas at 1000 K and 1 bar", "solid CaO from the Materials Project", "solid Ca₅Ge₃O₁₁ from the Materials Project", "solid Li₂CaGeO₄ from the Materials Project"]}, "unpaired_electrons": {"+1": 0, "0": 1, "-1": 0}, "capture_of_a_carrier": {"charge_before": 0, "captures": "electron", "zero_phonon_line_eV": 4.03, "relaxation_energy_eV": 1.43, "mean_phonon_energy_meV": 59, "huang_rhys_factor": null, "classical_barrier_to_nonradiative_capture_eV": 1.19, "emission_peak_if_radiative_eV": 2.6, "emission_width_at_300_K_eV": 0.76}}, "ground_state": {"method": "r²SCAN", "program": "our DFT code", "energy_above_hull_meV_per_atom": 99, "magnetic_order": "none"}, "notes_on_the_results": {"notes": ["Aligned by the mean electrostatic potential, HSE06's valence-band top lies 0.77 eV below r²SCAN's, and its conduction-band bottom 0.31 eV above r²SCAN's, whose gap is 4.01 eV with the supercell's settings. Unless it is said below, a deep level stays put while those edges move, so its depth changes by that edge's shift.", "The level (+1/0) isn't settled, since if the localised hole comes out too deep, it comes out too near the valence band. The crossing (+1/−1) doesn't depend on that, and lies 0.53 eV above the valence-band top. At the level (0/−1) the hole is localised on a pair of O that were 2.63 Å apart. Its energy is taken from the orbital that it empties, in the distorted cell with that orbital filled, since r²SCAN would spread it out, and moves with the valence-band top from r²SCAN to HSE06.", "At a charge of −1, it has 5 O at 2.07 to 2.68 Å, where Ca had 9 O at 2.26 to 2.64 Å (of which 4 O are now 2.86 to 2.90 Å away). At a charge of +1, it has 4 O at 1.95 to 2.41 Å, where Ca had 9 O at 2.26 to 2.64 Å (of which 5 O are now 2.84 to 3.01 Å away), and lies 0.4 Å off the site, and one O atom has moved 1.0 Å off its site, and two O have formed a bond of 1.55 Å. At a charge of 0 the defect has the localised hole. It is shared by two O, which close from 2.63 to 2.28 Å and hold 41% of its orbital each.", "These energies put the crystal 66 meV per atom above its competing phases of other formulas, so it is taken as level with them, which narrows the chemical potentials' range or fixes them.", "At a charge of 0 the defect can capture an electron from the conduction-band bottom, which frees 4.03 eV. The atoms then move, by 6.9 amu^½ Å in mass-weighted distance, and give 1.43 eV to phonons, so the emission peaks at 2.60 eV. Of that relaxation, 0.46 eV is the correction for the cell's size, mostly for the ions' polarisation beyond it. The motion and its forces are only those within the cell. By the forces that set off that motion, the phonons' mean energy is 59 meV, and so the Huang–Rhys factor is 24. That makes the band 0.68 eV wide at half its height in the cold, and 0.76 eV at 300 K. The two states' parabolas cross 1.2 eV up, which is the classical barrier to capture without light. Any error in HSE06's gap passes into these energies. Stiff modes rule the phonons' mean energy, and far softer ones the atoms' motion, so that Huang–Rhys factor can't be trusted. In our tests in GaN, this method's emission peaks were 0.15 to 0.9 eV too low.", "By this method a hole also traps itself in the perfect crystal, by 0.52 eV, so no more than the rest of its depth binds it to the defect.", "These numbers aren't settled, and are only for information. Counted from the valence-band top, the runs put the level (+1/0) at 0.01 eV.", "O₂ is taken as no richer than at 1000 K and 1 bar, and all else is at 0 K. With the Fermi level less than 2.01 eV below the conduction-band bottom its energy is below zero, so it would form until it had pushed the Fermi level back. No growth is in equilibrium with so unstable a crystal. Its own atoms' chemical potentials are on average 0.07 eV higher than those that are used, and one element's may be many times that, which would shift the formation energies, but not the levels.", "The remaining notes are on the crystal's structure and ground state.", "The crystal lies 99 meV per atom above another structure of this formula, a measured one (COD 2104154) in space group Pnma."]}, "run_times": {"this_property": ["Our DFT code, r²SCAN single point (7 atoms, 100 k-points): 5 s on 4 vCPUs (AMD EPYC).", "Our DFT code, HSE06 single point with band energies (7 atoms, 75 k-points, bands at 3 k-points): 16 s on 16 vCPUs (AMD EPYC).", "Our DFT code, r²SCAN single point with band energies (7 atoms, 243 k-points, bands at 4 k-points): 4 s on 4 vCPUs (AMD EPYC).", "Our DFT code, r²SCAN DFPT Γ-point phonons, permittivity and Born charges with their ground state (7 atoms, 100 k-points, further k-points of its own for the field's response): 20 s on 4 vCPUs (AMD EPYC).", "pydefect, finite-size charge corrections, 24 runs: 2 to 4 s each on 4 vCPUs (AMD EPYC), summing to 68 s.", "Its runs, timed or not, include those on the perfect crystal, and any on an element, but not those behind its hull of competing phases."]}}